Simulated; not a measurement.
{"formula": "Ca2Zn2In", "space_group": "Cmmm", "property": "plasma frequency and Fermi velocity", "method": {"name": "r²SCAN", "program": "The DFT code and BoltzTraP2 26.3.1", "known_error": "In our tests on 28 metals, its plasma frequencies missed the measured ones by 13% in the median and were mostly too high, most of all in the magnets Fe and FeSn, at 1.7 and 2.6 times the measured."}, "notes": ["BoltzTraP2 interpolated the bands from 735 irreducible k-points. The sums over the Fermi surface are at 300 K, without spin–orbit coupling. The plasma frequency is Drude's, unscreened. All electrons are taken to have one mean free path λ, which isn't calculated. Correlations that make electrons heavier are left out."], "structure": {"cell": {"a": 4.433, "b": 14.193, "c": 3.824}, "sites": [["Ca", "4i", 0, 0.1248, 0], ["Zn", "4j", 0, 0.2962, 0.5], ["In", "2c", 0.5, 0, 0.5]], "relaxed_in": "r²SCAN", "starting_structure": "a calculated one from the Alexandria database"}, "values": {"plasma_frequency_eV": 5.37, "rms_fermi_velocity_1e5_m_per_s": 7.6, "resistivity_times_mean_free_path_1e-16_ohm_m2": 13.7, "lowest_plasma_frequency_eV": 3.28, "highest_plasma_frequency_eV": 6.4, "resistivity_times_mean_free_path_along_best_axis_1e-16_ohm_m2": 10.6, "resistivity_times_mean_free_path_along_worst_axis_1e-16_ohm_m2": 31.9}, "ground_state": {"method": "r²SCAN", "program": "dft", "energy_above_hull_meV_per_atom": 28, "magnetic_order": "none"}, "notes_on_the_results": {"notes": ["The plasma frequency is 6.40 eV along c, 5.89 along a and 3.28 along b, with a root mean square of 5.37. On their own k-mesh, these sums have 0.46 states per eV and atom at the Fermi level.", "The resistivity times λ is 10.6 × 10⁻¹⁶ Ω m² along a, 10.7 along c and 31.9 along b, with a harmonic mean of 13.7."]}, "run_times": {"this_property": ["r²SCAN single point with band energies, 4 runs (5 atoms, 384 k-points): from 11 s (bands at 116 k-points) to 18 s (bands at 320 k-points) on 4 vCPUs (AMD EPYC), summing to 60 s.", "r²SCAN single point with band energies (5 atoms, 384 k-points, bands at 735 k-points): 6 s on 16 vCPUs (AMD EPYC).", "BoltzTraP2, band interpolation and Boltzmann transport, 3 runs (5 atoms, 5 bands): from 11 s (116 irreducible k-points) to 13 s (735 irreducible k-points) on 4 vCPUs (Intel Xeon), summing to 37 s.", "Together these used 8.1 vCPU-minutes."]}}